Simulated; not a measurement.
{"formula": "BaCa4Zn5", "space_group": "P4/mmm", "property": "electric field gradients and quadrupole couplings", "method": {"name": "r²SCAN", "program": "dft", "known_error": "In our tests on 74 crystals, 83 quadrupole couplings of various elements lay typically 10% from the measured ones, and within 25% four times in five, though small ones can be far off."}, "notes": ["The gradients are for atoms at rest. Vzz is the tensor's principal value of largest size. A coupling is the size of eQVzz/h, for the isotope's tabulated quadrupole moment Q (Stone, IAEA, INDC(NDS)-0833, 2021). A site's number counts its element's sites in the structure's order."], "caution": "Some of these results are doubtful; see the notes after them.", "values": {"sites": {"Ba": {"Vzz_1e21_V_per_m2": -11.1, "asymmetry": 0.0, "isotope": "137Ba", "quadrupole_coupling_size_MHz": 63.2, "highest_NQR_line_MHz": 31.6}, "Ca1": {"Vzz_1e21_V_per_m2": 0.59, "asymmetry": 0.0, "isotope": "43Ca", "quadrupole_coupling_size_MHz": 0.584, "highest_NQR_line_MHz": 0.125}, "Ca2": {"Vzz_1e21_V_per_m2": 0.31, "asymmetry": 0.0, "isotope": "43Ca", "quadrupole_coupling_size_MHz": 0.308, "highest_NQR_line_MHz": 0.066}, "Zn1": {"Vzz_1e21_V_per_m2": 0.5, "asymmetry": 0.0, "Vzz_axis": "along c", "isotope": "67Zn", "quadrupole_coupling_size_MHz": 1.47, "highest_NQR_line_MHz": 0.442}, "Zn2": {"Vzz_1e21_V_per_m2": -0.36, "asymmetry": 0.0, "Vzz_axis": "along c (towards a neighbouring Zn)", "isotope": "67Zn", "quadrupole_coupling_size_MHz": 1.07, "highest_NQR_line_MHz": 0.321}, "Zn3": {"Vzz_1e21_V_per_m2": -0.66, "asymmetry": 0.0, "Vzz_axis": "along c (towards a neighbouring Zn)", "isotope": "67Zn", "quadrupole_coupling_size_MHz": 1.94, "highest_NQR_line_MHz": 0.581}}}, "structure": {"cell": {"a": 3.729, "c": 18.72}, "sites": [["Ba", "1a", 0, 0, 0], ["Ca", "2g", 0, 0, 0.2116], ["Ca", "2g", 0, 0, 0.4038], ["Zn", "1d", 0.5, 0.5, 0.5], ["Zn", "2h", 0.5, 0.5, 0.1225], ["Zn", "2h", 0.5, 0.5, 0.3063]], "relaxed_in": "r²SCAN", "starting_structure": "a calculated one from the Alexandria database"}, "ground_state": {"method": "r²SCAN", "program": "dft", "energy_above_hull_meV_per_atom": 43, "magnetic_order": "none"}, "notes_on_the_results": {"notes": ["At Zn1, a coarser mesh of k-points changes the gradient by 8%.", "At Zn2, a coarser mesh of k-points changes the gradient by 13%.", "At Zn3, a coarser mesh of k-points changes the gradient by 5%.", "At Ba, Ca1 and Ca2, a coarser mesh of k-points may change the gradient by up to a quarter, or by 0.04 × 10²¹ V/m² where it is small."]}, "run_times": {"this_property": ["r²SCAN single point with electric field gradients, 2 runs (10 atoms): 13 s (864 k-points) and 19 s (1,452 k-points) on 16 vCPUs (AMD EPYC)."]}}